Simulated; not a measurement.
{"material": "amorphous Sm₂O₃ on GaN", "family": "amorphous insulators on GaN and silicon carbide", "design": {"channel": "GaN", "host": "Sm", "guest": null, "share": 0.1, "nitrogen": 0}, "what": "one cell of amorphous Sm₂O₃", "formula": "Sm38O57", "method": "Quenched from the melt with the learned potential PET-MAD, which also gave the vibrations, and relaxed with its cell in r²SCAN (our DFT code). The gap with vibrations is from one snapshot, so its difference from the gap at rest is noisy. A gap is at Γ. It passes over one filled level for every 20 anions, and up to as many empty ones that are spread over fewer than ten atoms. The optical permittivity is from r²SCAN in VASP.", "check_against_measurements": {"summary": "Barriers for holes were compared with 18 photoemission values from three groups, mostly of simple oxides on GaN. A change of insulator within one group's values was 0.63 eV off, against 1.03 eV for predicting no change, but among the metal oxides alone it was hardly better than predicting no change. Barriers for electrons failed the same check (1.6 eV off, no better than no change), and oxynitrides, the interface's own dipole and the other properties are unchecked.", "properties": {"barrier for holes": {"bar": "missed, with an error in a change of 0.63 eV, where 0.5 was allowed and predicting no change gives 1.03", "least_change_taken_as_resolved": "0.65 eV"}}, "failed": {"barrier for electrons": "an error in a change of 1.63 eV, against a bar of 0.50 and 1.60 for predicting no change"}}, "known_limit": "Against 12 measured cases on GaN and SiC, ten of this method's conduction edges were within about 0.8 eV, as often high as low. MgO's was about 3 eV too low, and that of an oxide of Al and Ti 1.5 eV too high. So a change in the barrier for electrons between insulators was no better than predicting none. Where our DFT code holds a lanthanide's 4f shell in the core, it uses pslibrary's PAW files with an added f projector. That projector was set by agreement with VASP, so a repeat in VASP isn't wholly independent.", "caveats": ["The learned potential treated Sm as Y. DFT has Sm with its 4f shell in the core, so the edges leave out any 4f levels.", "By our own rule, a cell is partly crystallised if its cations' strongest Bragg peak is over half a perfect crystal's. Glassy ones have 0.15 to 0.4 of it, and some lie between.", "The hybrid's gaps of these glasses can miss those of real films by about 2 eV either way. Silica's is 9.9 eV against a measured 8.9 (Afanas'ev and Stesmans, 2000), and MgO's barriers on GaN are 2.3 eV for holes and 0.1 for electrons, against a measured 1.2 and 2.8 (Supardan and colleagues, 2019)."], "quench_ps": 13.8, "partly_crystallised": false, "density_g_cm3": 6.892, "optical_permittivity_zz": 3.905, "gap_ev": {"r2scan": 3.677, "hse06": 4.646, "dielectric_dependent_pbe0": 5.431, "dielectric_dependent_pbe0_with_vibrations": 5.229}, "cations": {"Sm": {"anions_around": 5.974, "median_bond_angstrom": 2.35}}, "largest_force_left_ev_angstrom": 0.023, "structure_from_learned_potential": {"lattice_angstrom": [[11.392, 0.0, 0.0], [0.0, 11.392, 0.0], [0.0, 0.0, 11.392]], "sites_fractional": [["Sm", 0.7135, 0.9512, 0.2201], ["O", 0.203, 0.0775, 0.6189], ["Sm", 0.9152, 0.2114, 0.1182], ["Sm", 0.0517, 0.9995, 0.2855], ["O", 0.0569, 0.0708, 0.1076], ["Sm", 0.4658, 0.6743, 0.2746], ["Sm", 0.2493, 0.732, 0.8316], ["O", 0.3849, 0.5536, 0.4356], ["O", 0.5574, 0.7719, 0.5631], ["Sm", 0.3977, 0.4636, 0.0602], ["O", 0.8779, 0.1071, 0.9617], ["O", 0.4067, 0.1204, 0.0705], ["O", 0.9394, 0.3538, 0.9662], ["Sm", 0.5749, 0.1803, 0.6506], ["O", 0.1208, 0.5229, 0.405], ["Sm", 0.8408, 0.9515, 0.5751], ["O", 0.9452, 0.0635, 0.7227], ["Sm", 0.3068, 0.028, 0.7822], ["O", 0.093, 0.8474, 0.7954], ["O", 0.9121, 0.5741, 0.7083], ["O", 0.8924, 0.8582, 0.9496], ["Sm", 0.7258, 0.6757, 0.4685], ["O", 0.4637, 0.3725, 0.6556], ["Sm", 0.4642, 0.9373, 0.0372], ["Sm", 0.941, 0.725, 0.0987], ["Sm", 0.8705, 0.2287, 0.8155], ["O", 0.1842, 0.288, 0.4718], ["Sm", 0.5844, 0.48, 0.7743], ["O", 0.587, 0.8508, 0.9139], ["O", 0.3039, 0.5855, 0.2054], ["O", 0.7452, 0.3803, 0.7828], ["Sm", 0.0353, 0.0025, 0.9183], ["O", 0.2083, 0.594, 0.6796], ["O", 0.9158, 0.2887, 0.46], ["Sm", 0.3138, 0.4545, 0.7596], ["O", 0.8797, 0.5501, 0.4545], ["O", 0.4667, 0.3847, 0.8969], ["O", 0.6905, 0.6282, 0.8546], ["Sm", 0.2725, 0.4134, 0.3481], ["Sm", 0.5908, 0.7562, 0.7476], ["O", 0.248, 0.5053, 0.9365], ["O", 0.9736, 0.3273, 0.6901], ["Sm", 0.8261, 0.4208, 0.5973], ["O", 0.0697, 0.3199, 0.1779], ["O", 0.5693, 0.3261, 0.1199], ["Sm", 0.0856, 0.4684, 0.0414], ["O", 0.32, 0.88, 0.9262], ["O", 0.7574, 0.8593, 0.73], ["Sm", 0.9197, 0.7542, 0.7858], ["O", 0.3181, 0.3305, 0.1713], ["O", 0.6576, 0.5486, 0.602], ["O", 0.1688, 0.7525, 0.4809], ["Sm", 0.3557, 0.7119, 0.5512], ["O", 0.4516, 0.0656, 0.5603], ["O", 0.9552, 0.788, 0.595], ["O", 0.6242, 0.5663, 0.3448], ["O", 0.6377, 0.0457, 0.0507], ["Sm", 0.1208, 0.8983, 0.6007], ["O", 0.3029, 0.8452, 0.6823], ["Sm", 0.9723, 0.424, 0.3271], ["O", 0.7314, 0.8639, 0.4128], ["O", 0.4265, 0.2944, 0.3936], ["O", 0.81, 0.3304, 0.2444], ["O", 0.8611, 0.0751, 0.2595], ["Sm", 0.5505, 0.208, 0.9496], ["Sm", 0.0487, 0.6111, 0.5649], ["O", 0.0303, 0.5738, 0.1906], ["Sm", 0.1621, 0.6814, 0.2969], ["Sm", 0.3041, 0.1427, 0.4629], ["O", 0.5399, 0.8247, 0.1681], ["Sm", 0.8515, 0.5086, 0.8871], ["O", 0.4321, 0.6199, 0.7632], ["Sm", 0.7409, 0.9803, 0.8953], ["Sm", 0.2183, 0.1714, 0.1021], ["O", 0.7786, 0.788, 0.1606], ["O", 0.6888, 0.1493, 0.8119], ["Sm", 0.0452, 0.1957, 0.5765], ["O", 0.792, 0.5656, 0.0677], ["O", 0.238, 0.0863, 0.2875], ["O", 0.595, 0.0793, 0.3164], ["O", 0.006, 0.0168, 0.478], ["O", 0.5396, 0.5796, 0.11], ["O", 0.0031, 0.6229, 0.9393], ["Sm", 0.4766, 0.2043, 0.2289], ["O", 0.7016, 0.0736, 0.5443], ["O", 0.459, 0.126, 0.8082], ["O", 0.402, 0.8138, 0.3899], ["Sm", 0.5483, 0.9374, 0.4585], ["Sm", 0.5335, 0.4385, 0.487], ["Sm", 0.6859, 0.4645, 0.1858], ["O", 0.1874, 0.119, 0.9067], ["Sm", 0.7625, 0.1918, 0.3938], ["O", 0.0617, 0.8234, 0.2189], ["O", 0.6738, 0.311, 0.5188], ["Sm", 0.6558, 0.7104, 0.0377]]}, "structure_after_r2scan": {"lattice_angstrom": [[11.84, -0.421, 0.012], [-0.421, 11.574, -0.064], [0.012, -0.064, 11.665]], "sites_fractional": [["Sm", 0.7136, 0.9476, 0.2202], ["O", 0.1988, 0.0808, 0.6276], ["Sm", 0.9206, 0.2122, 0.1222], ["Sm", 0.047, 0.0021, 0.2895], ["O", 0.0491, 0.0693, 0.1081], ["Sm", 0.4759, 0.6663, 0.2774], ["Sm", 0.203, 0.7189, 0.8409], ["O", 0.392, 0.551, 0.4357], ["O", 0.5191, 0.7911, 0.5695], ["Sm", 0.4078, 0.4612, 0.0543], ["O", 0.8732, 0.1068, 0.9647], ["O", 0.4054, 0.1072, 0.0712], ["O", 0.9527, 0.3576, 0.971], ["Sm", 0.5719, 0.1808, 0.6509], ["O", 0.1337, 0.5304, 0.4055], ["Sm", 0.8297, 0.9631, 0.5675], ["O", 0.9386, 0.0661, 0.7283], ["Sm", 0.3001, 0.0141, 0.7884], ["O", 0.0639, 0.8441, 0.7921], ["O", 0.9228, 0.5776, 0.7107], ["O", 0.8641, 0.8474, 0.9516], ["Sm", 0.7552, 0.6804, 0.4611], ["O", 0.4741, 0.3628, 0.6561], ["Sm", 0.4598, 0.9208, 0.0378], ["Sm", 0.9508, 0.7251, 0.1064], ["Sm", 0.872, 0.2323, 0.819], ["O", 0.192, 0.296, 0.4848], ["Sm", 0.5977, 0.477, 0.7766], ["O", 0.5786, 0.8394, 0.9124], ["O", 0.3107, 0.5774, 0.2016], ["O", 0.756, 0.3845, 0.7849], ["Sm", 0.0199, 0.0012, 0.9153], ["O", 0.2107, 0.5885, 0.6791], ["O", 0.9171, 0.2917, 0.464], ["Sm", 0.3206, 0.451, 0.7523], ["O", 0.8904, 0.5492, 0.4522], ["O", 0.474, 0.3775, 0.8945], ["O", 0.7097, 0.638, 0.8466], ["Sm", 0.2747, 0.4135, 0.3422], ["Sm", 0.5814, 0.7503, 0.7393], ["O", 0.2612, 0.5052, 0.9308], ["O", 0.9754, 0.3359, 0.6918], ["Sm", 0.8312, 0.421, 0.5975], ["O", 0.0792, 0.3242, 0.1859], ["O", 0.5716, 0.3265, 0.1214], ["Sm", 0.107, 0.4735, 0.0509], ["O", 0.3044, 0.8634, 0.9309], ["O", 0.7424, 0.8696, 0.7184], ["Sm", 0.882, 0.7556, 0.7711], ["O", 0.3247, 0.3253, 0.1648], ["O", 0.6692, 0.5683, 0.6006], ["O", 0.1565, 0.7606, 0.4854], ["Sm", 0.3401, 0.7107, 0.5552], ["O", 0.4457, 0.0678, 0.5517], ["O", 0.923, 0.7868, 0.5782], ["O", 0.6341, 0.5653, 0.3456], ["O", 0.6315, 0.0408, 0.0463], ["Sm", 0.1037, 0.9023, 0.6045], ["O", 0.2726, 0.8387, 0.6882], ["Sm", 0.9802, 0.4285, 0.3261], ["O", 0.7175, 0.8683, 0.4138], ["O", 0.4244, 0.2978, 0.3905], ["O", 0.8149, 0.334, 0.2421], ["O", 0.8622, 0.0796, 0.2663], ["Sm", 0.5505, 0.2016, 0.9514], ["Sm", 0.0531, 0.6106, 0.5642], ["O", 0.039, 0.5785, 0.1941], ["Sm", 0.185, 0.6979, 0.3004], ["Sm", 0.2996, 0.147, 0.4684], ["O", 0.5505, 0.8229, 0.1701], ["Sm", 0.8754, 0.5108, 0.8906], ["O", 0.4456, 0.5996, 0.7457], ["Sm", 0.7289, 0.9827, 0.8896], ["Sm", 0.2227, 0.1624, 0.0991], ["O", 0.7905, 0.7803, 0.1821], ["O", 0.6879, 0.1543, 0.8126], ["Sm", 0.047, 0.2038, 0.5796], ["O", 0.804, 0.5707, 0.0611], ["O", 0.2318, 0.0907, 0.2906], ["O", 0.5974, 0.0808, 0.3092], ["O", 0.0034, 0.0245, 0.482], ["O", 0.555, 0.5799, 0.1088], ["O", 0.0361, 0.6294, 0.9479], ["Sm", 0.4757, 0.201, 0.231], ["O", 0.6901, 0.0772, 0.54], ["O", 0.4641, 0.1042, 0.8097], ["O", 0.3737, 0.7954, 0.3712], ["Sm", 0.538, 0.9406, 0.4516], ["Sm", 0.537, 0.4448, 0.4893], ["Sm", 0.6952, 0.4687, 0.1862], ["O", 0.1851, 0.108, 0.9097], ["Sm", 0.7567, 0.1988, 0.3895], ["O", 0.0726, 0.8266, 0.2257], ["O", 0.6747, 0.3179, 0.5181], ["Sm", 0.6753, 0.7166, 0.0328]]}, "run_times": ["r²SCAN and HSE06 on the channel's crystal in our DFT code (4 atoms): 11 s on 16 vCPUs (Intel Xeon).", "melt, quench and vibrations of the glass with PET-MAD, 6 runs (95 atoms): 1,280 to 1,773 s each on 4 vCPUs (AMD EPYC).", "r²SCAN relaxation of the glass in our DFT code, 6 runs (95 atoms): 160 to 521 s each on 16 vCPUs (AMD EPYC, Intel Xeon).", "levels of the glass in our DFT code, once with HSE06 and twice with dielectric-dependent PBE0, 6 runs (95 atoms): 225 to 435 s each on 16 vCPUs (AMD EPYC, Intel Xeon).", "melt and quench of the insulator on the channel with PET-MAD, 10 runs (277 atoms): 1,149 to 1,842 s each on 16 vCPUs (AMD EPYC).", "r²SCAN relaxation of the stack in our DFT code, 10 runs (367 atoms): 485 to 1,009 s each on 16 vCPUs (AMD EPYC, Intel Xeon)."]}